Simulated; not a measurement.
{"title": "Ir dissolved in orthorhombic MoN", "series": ["Guests in orthorhombic MoN, between the sites", "Guests in orthorhombic MoN, on the Mo site", "Guests in orthorhombic MoN, on the N site", "Ir in conducting nitrides, between the sites", "Ir in conducting nitrides, on a metal's site", "Ir in conducting nitrides, on a non-metal's site"], "method": "Plane-wave PAW DFT in our DFT code, in a neutral periodic cell of the ideal crystal, of fixed size, at 0 K, with no zero-point energy or spin–orbit coupling. The learned potential PET-OMat-S 1.0 proposed starting structures, and gives none of the values. r²SCAN relaxed them with quicker settings: a 2×2×2 k-mesh, a smearing of 0.2 eV, coarser grids, larger cores for a host's late metals, and plane waves that fade out around 390 eV. r²SCAN's energies are single points at those structures, on a 7×7×6 mesh (interpolated from a coarser one) with that cutoff at 570 eV and a search for lower electronic and magnetic states, and are extrapolated from a smearing of 0.1 eV to none. PBEsol, RPBE and optB86b-vdW gave single points on the coarse mesh, with spin only where r²SCAN has moments and with those structures stretched to each one's own lattice, and take r²SCAN's correction for the mesh.", "definitions": "A solution energy is that of putting one guest atom in the crystal, and is positive where that costs energy. The guest comes from face-centred cubic Ir. A removed host atom goes to a reservoir at either of two limits. Each is where the host meets that pure element (body-centred cubic Mo; N₂ gas) or, if that comes first, where the other element's vacancies cost nothing. Each method has its own limits, which are named as in r²SCAN. These are outer bounds, which ignore antisites, the host's other compounds and any that the guest would form. A relaxation volume is by how much the defect would swell the crystal at a fixed shape (which the bulk modulus also assumes), from the cell's pressure. The strain energy is roughly what that swelling would take off the solution energy, and hasn't been taken off. A route's highest saddle includes the making of any vacancy, and so is its activation energy in equilibrium, along its easiest direction. Routes and sites that aren't listed aren't compared, and may be lower.", "known_errors": "These solution energies haven't been checked against measurements. Interstitials' barriers in compounds haven't been checked against measurements. In compounds, activation energies were on average 51% off the measured ones, and 9 of 10 were too high. That misses our mark for the values. In tests, a final mesh 1.6 times as dense moved 9 solution energies by 0.03 eV on average (0.9% of their size, and 0.06 eV at most). Cells of twice the size moved 15 solution energies by 0.05 eV on average (1.4% of their size, and 0.19 eV at most). VASP in our DFT code's place moved 9 solution energies by 0.01 eV on average (0.3% of their size, and 0.03 eV at most).", "doubts": ["Some of these results are doubtful; see the notes after them."], "host": {"name": "orthorhombic MoN", "structure": "MnP type, a distortion of the NiAs stacking, as a model of the hexagonal δ phase, which is unstable at 0 K in r²SCAN", "space_group": "Pnma (62)", "r²SCAN lattice constants, Å": [5.619, 2.854, 5.016], "r²SCAN bulk modulus, GPa": 355, "supercell": "96 sites, at least 10.24 Å from their images", "formation energy, eV per atom": {"r²SCAN": -0.51, "PBEsol": -0.6, "RPBE": -0.22, "optB86b-vdW": -0.59}, "r²SCAN mean Bader charges, e": {"Mo": 1.48, "N": -1.48}, "r²SCAN chemical potentials, in eV from the pure elements'": {"Mo-rich": {"Mo": 0.0, "N": -1.03}, "N-rich": {"Mo": -1.03, "N": 0.0}}}, "sites": {"on the Mo site": {"solution energy, eV": {"against pure Mo": {"r²SCAN": 3.36, "PBEsol": 3.3, "RPBE": 3.19, "optB86b-vdW": 3.29}, "Mo-rich": {"r²SCAN": 3.36, "PBEsol": 3.3, "RPBE": 3.19, "optB86b-vdW": 3.29}, "N-rich": {"r²SCAN": 2.34, "PBEsol": 2.23, "RPBE": 2.75, "optB86b-vdW": 2.22}}, "agreement": "r²SCAN, PBEsol, RPBE and optB86b-vdW put its value against pure Mo from 3.19 to 3.36 eV, a spread of 5% of r²SCAN's value.", "in r²SCAN": {"guest's nearest atoms' distances, Å": {"N": [2.15, 2.15, 2.2, 2.22, 2.22, 2.23], "Mo": [2.76, 2.78]}, "guest's Bader charge, e": 0.82, "guest's Bader volume, Å³": 13.0, "guest's moment, μB": 0.0, "relaxation volume, Å³": 0.2, "those distances in the perfect crystal, Å": {"N": [2.15, 2.18, 2.18, 2.18, 2.18, 2.22], "Mo": [2.65, 2.65]}, "guest's distance from the site, Å": 0.05, "largest move of a host atom, Å": 0.12, "strain energy of the fixed cell, eV": 0.0, "atoms around the guest (x y z from it, Å)": "N 1.26 -1.45 -0.96; N 1.28 1.45 -0.93; N 1.48 0.00 1.63; N -1.51 -1.44 0.75; N -1.49 1.45 0.79; N -1.30 0.01 -1.81; Mo -0.01 -1.52 2.31; Mo 0.00 1.55 2.31; Mo 2.79 -0.04 -0.21; Mo -2.83 0.05 -0.23; Mo -0.02 -2.93 0.03; Mo -0.02 2.94 0.03; Mo 0.00 -1.50 -2.75; Mo 0.00 1.51 -2.77; N -1.28 0.03 3.26"}}, "on the N site": {"solution energy, eV": {"against pure N": {"r²SCAN": 6.71, "PBEsol": 6.79, "RPBE": 5.67, "optB86b-vdW": 6.58}, "Mo-rich": {"r²SCAN": 5.68, "PBEsol": 5.58, "RPBE": 5.23, "optB86b-vdW": 5.39}, "N-rich": {"r²SCAN": 6.71, "PBEsol": 6.65, "RPBE": 5.67, "optB86b-vdW": 6.47}}, "agreement": "r²SCAN, PBEsol, RPBE and optB86b-vdW put its value against pure N from 5.67 to 6.79 eV, a spread of 17% of r²SCAN's value.", "in r²SCAN": {"guest's nearest atoms' distances, Å": {"Mo": [2.36, 2.36, 2.37, 2.44, 2.44, 2.48], "N": [2.89, 2.89, 2.9, 2.93, 2.96, 2.99, 3.04]}, "guest's Bader charge, e": -0.95, "guest's Bader volume, Å³": 16.3, "guest's moment, μB": 0.0, "relaxation volume, Å³": 15.3, "those distances in the perfect crystal, Å": {"Mo": [2.15, 2.18, 2.18, 2.18, 2.18, 2.22]}, "guest's distance from the site, Å": 0.07, "largest move of a host atom, Å": 0.36, "strain energy of the fixed cell, eV": 0.27, "atoms around the guest (x y z from it, Å)": "Mo -1.32 1.61 -1.10; Mo -1.31 -1.61 -1.13; Mo -1.30 -0.04 1.98; Mo 1.62 -1.64 -0.79; Mo 1.63 1.63 -0.80; Mo 1.66 -0.10 1.84; N 0.22 1.42 2.50; N 0.05 -2.89 0.00; N 0.05 2.90 -0.01; N 0.22 1.45 -2.54; N 0.20 -1.45 2.57; N 0.22 -1.49 -2.59; N -2.55 1.44 0.81; N -2.60 -1.45 0.85; N -2.72 -0.02 -1.75; N 2.83 -0.01 -1.72; N 3.01 1.40 0.82; N 3.06 -1.42 0.82; Mo -1.24 0.03 -3.26"}}, "added, as an interstitial": {"solution energy, eV": {"r²SCAN": 8.5, "PBEsol": 8.13, "RPBE": 7.71, "optB86b-vdW": 8.09}, "agreement": "r²SCAN, PBEsol, RPBE and optB86b-vdW put it from 7.71 to 8.50 eV, a spread of 9% of r²SCAN's value.", "in r²SCAN": {"form": "The guest lies off the sites, 1.64 Å from the nearest.", "guest's nearest atoms' distances, Å": {"N": [1.91, 1.93, 1.94], "Mo": [2.45, 2.48, 2.48, 2.49, 2.49]}, "guest's Bader charge, e": 0.16, "guest's Bader volume, Å³": 12.1, "guest's moment, μB": 0.0, "relaxation volume, Å³": 22.7, "atoms around the guest (x y z from it, Å)": "N 0.06 1.60 -1.05; N -0.18 -0.10 1.92; N 0.13 -1.70 -0.92; Mo -1.56 1.66 0.93; Mo -1.53 -0.03 -1.95; Mo 1.58 1.62 1.02; Mo -1.55 -1.70 0.93; Mo 1.55 -1.68 0.98; Mo 1.54 -0.04 -1.98; N 2.77 -0.03 -0.04; N -2.91 -0.03 -0.05; N -0.06 2.83 1.71; N -0.06 -2.91 1.71; N 0.01 -0.04 -3.43", "strain energy of the fixed cell, eV": 0.59}}}, "compared": {"Mo-rich": {"lowest of these sites": {"r²SCAN": "Mo site", "PBEsol": "Mo site", "RPBE": "Mo site", "optB86b-vdW": "Mo site"}, "each route's highest saddle over the guest on its lowest site, or in a pair with a vacancy where that lies lower, eV": {"as an interstitial": {"r²SCAN": 7.24, "PBEsol": 7.28, "RPBE": 6.67, "optB86b-vdW": 7.01}, "by Mo vacancies": {"r²SCAN": 3.16, "PBEsol": 3.73, "RPBE": 2.77, "optB86b-vdW": 3.56}}, "such a pair's depth under the lowest site, with its vacancy paid for and with no clusters, eV": {"on Mo sites": {"r²SCAN": -0.41, "PBEsol": -0.5, "RPBE": 0.07, "optB86b-vdW": -0.49}}, "lowest of these routes": {"r²SCAN": "by Mo vacancies", "PBEsol": "by Mo vacancies", "RPBE": "by Mo vacancies", "optB86b-vdW": "by Mo vacancies"}}, "N-rich": {"lowest of these sites": {"r²SCAN": "Mo site", "PBEsol": "Mo site", "RPBE": "Mo site", "optB86b-vdW": "Mo site"}, "each route's highest saddle over the guest on its lowest site, or in a pair with a vacancy where that lies lower, eV": {"as an interstitial": {"r²SCAN": 8.88, "PBEsol": 8.93, "RPBE": 7.54, "optB86b-vdW": 8.67}, "by Mo vacancies": {"r²SCAN": 2.75, "PBEsol": 3.23, "RPBE": 2.77, "optB86b-vdW": 3.07}}, "such a pair's depth under the lowest site, with its vacancy paid for and with no clusters, eV": {"on Mo sites": {"r²SCAN": 0.61, "PBEsol": 0.57, "RPBE": 0.51, "optB86b-vdW": 0.58}}, "lowest of these routes": {"r²SCAN": "by Mo vacancies", "PBEsol": "by Mo vacancies", "RPBE": "by Mo vacancies", "optB86b-vdW": "by Mo vacancies"}}}, "notes_on_the_results": {"doubts": ["With the quicker settings the perfect supercell distorts by itself, and gains 0.07 eV. Its defects may distort it differently, so their energies are uncertain by about that much.", "The route as an interstitial has doubts, which its own record lists.", "The route by Mo vacancies has doubts, which its own record lists."]}, "run_times": ["r²SCAN relaxation of the perfect supercell, in our DFT code (96 atoms): 48 s on 16 vCPUs (AMD EPYC).", "r²SCAN single points at the full cutoff, on the fine mesh with a search for lower electronic states, and on the coarse mesh, in our DFT code (96 atoms): 927 s on 16 vCPUs (Intel Xeon).", "single points in PBEsol, RPBE, optB86b-vdW, in our DFT code (96 atoms): 85 s on 8 vCPUs (AMD EPYC).", "relaxations of a reference crystal or molecule in each functional, in our DFT code, 8 runs (1 to 8 atoms): 7 to 289 s each on 8 vCPUs (AMD EPYC, Intel Xeon).", "a search for single sites' forms with the learned potential PET-OMat-S 1.0, which only proposes structures, 2 runs (96 atoms): 60 to 70 s each on 4 vCPUs (AMD EPYC).", "r²SCAN relaxations of one site, in our DFT code, 2 runs (96 atoms): 162 to 164 s each on 8 vCPUs (AMD EPYC 9755).", "r²SCAN single points at the full cutoff, on the fine mesh with a search for lower electronic states, and on the coarse mesh, in our DFT code, 8 runs (96 to 97 atoms): 32 to 42 s each on one H100.", "single points in PBEsol, RPBE, optB86b-vdW, in our DFT code, 3 runs (96 to 97 atoms): 10 to 32 s each on one H100.", "a search for forms and paths with the learned potential PET-OMat-S 1.0, which only proposes structures (97 atoms): 957 s on 8 vCPUs (Intel Xeon).", "a stretch of the search for the lowest path, which is many r²SCAN relaxations and elastic bands, in our DFT code (97 atoms): 498 s on one H100."]}